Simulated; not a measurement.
{"formula": "NaSbF4", "space_group": "P2_1/c", "property": "electric field gradients and quadrupole couplings", "method": {"name": "r²SCAN+rVV10", "program": "dft", "known_error": "In our tests on 74 crystals, 83 quadrupole couplings of various elements lay typically 10% from the measured ones, and within 25% four times in five, though small ones can be far off."}, "notes": ["The gradients are for atoms at rest. Vzz is the tensor's principal value of largest size. A coupling is the size of eQVzz/h, for the isotope's tabulated quadrupole moment Q (Stone, IAEA, INDC(NDS)-0833, 2021). A site's number counts its element's sites in the structure's order.", "Spin–orbit coupling is left out, which can move the gradients at and beside Sb. In our tests it moved some heavy elements' by next to nothing, and Bi's in Bi₂Se₃ by over half.", "The remaining notes are on the crystal's structure and ground state.", "The gap of a halide in r²SCAN+rVV10 is typically 25 to 35% too narrow, by our tests."], "caution": "The crystal's structure or ground state is in some doubt; see the notes after the results.", "values": {"sites": {"Na": {"Vzz_1e21_V_per_m2": -0.54, "asymmetry": 0.3, "isotope": "23Na", "quadrupole_coupling_size_MHz": 1.35, "highest_NQR_line_MHz": 0.684}, "Sb": {"Vzz_1e21_V_per_m2": -33.2, "asymmetry": 0.33, "Vzz_axis": "at 43° to its shortest bond (to F)", "isotope": "121Sb", "quadrupole_coupling_size_MHz": 436, "highest_NQR_line_MHz": 128}, "F1": {"Vzz_1e21_V_per_m2": 11.4, "asymmetry": 0.07}, "F2": {"Vzz_1e21_V_per_m2": 8.56, "asymmetry": 0.1}, "F3": {"Vzz_1e21_V_per_m2": 11.8, "asymmetry": 0.11}, "F4": {"Vzz_1e21_V_per_m2": 8.41, "asymmetry": 0.17}}}, "structure": {"cell": {"a": 7.87, "b": 5.316, "c": 8.486, "beta": 97.54}, "sites": [["Na", "4e", 0.1221, 0.2203, 0.1478], ["Sb", "4e", 0.336, 0.7366, 0.3709], ["F", "4e", 0.1221, 0.5653, 0.8488], ["F", "4e", 0.1631, 0.0353, 0.9166], ["F", "4e", 0.2623, 0.5997, 0.157], ["F", "4e", 0.394, 0.0449, 0.2332]], "relaxed_in": "r²SCAN+rVV10", "starting_structure": "a measured one from the Crystallography Open Database"}, "ground_state": {"method": "r²SCAN+rVV10", "program": "dft", "energy_above_hull_meV_per_atom": 0, "magnetic_order": "none"}, "notes_on_the_results": {"notes": ["By Löwdin's projections, Sb's p orbital along the axis of Vzz holds 0.70 electrons, and the two across it 0.43 each on average. These counts move charge from anions to cations, so they compare only between sites with like neighbours, and to about 0.03 electron. In our tests such counts followed large changes of a gradient, but not always those of about 10%.", "The remaining notes are on the crystal's structure and ground state.", "Its volume ends 8% smaller than in the measured structure from which it began. The calculation leaves out thermal and zero-point expansion.", "Learned potentials relaxed some other structures of this formula and put them higher, and DFT didn't calculate them, so one may still be lower."]}, "run_times": {"this_property": ["r²SCAN+rVV10 single point with electric field gradients (24 atoms, 120 k-points): 13 s on 16 vCPUs (AMD EPYC).", "r²SCAN+rVV10 single point (24 atoms, 120 k-points): 22 s on 16 vCPUs (AMD EPYC).", "Together these used 9.3 vCPU-minutes."]}}